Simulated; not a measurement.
{"formula": "WS2", "space_group": "P6_3/mmc", "property": "a dopant's or impurity's charge states, levels and formation energy", "of": {"defect": "Cd on W's site"}, "series": ["Guests on W's site in WS2 (P6_3/mmc)", "Cd on W's site in different crystals"], "results": {"r²SCAN+rVV10": {"method": {"name": "r²SCAN+rVV10 supercell at one k-point, searched from several starting structures in PBEsol, corrected for its size, and set against HSE06's band edges, with the energies of the states that are stable or nearly so from a larger supercell of 114 atoms at four k-points", "program": "VASP 6.6.1 for the supercells and the alignment of the band edges, and our DFT code for the host's permittivities, gap in HSE06 and competing phases, with our own scripts for the search, the relaxations and the size correction", "known_error": "As it's run here, against 16 measured levels of s and p elements on a site (12 in Si or Ge), this method was 0.09 eV off on average, or 7% of the gap (34% at worst), where guessing mid-gap is 31% off. That passed our mark. It gave no value for 2 more. The tests of the method as it's run here weren't blind: the calculation, and our rules for which values count, were refined after results on those cases had been seen, though nothing was fitted to them. Formation energies were checked only for 8 interstitial 3d metals in Si, and were 0.43 eV (16%) from measured ones on average, and mostly too low.", "formation_energies": "They are VASP's, all lowered by 0.08 eV, which is our DFT code's difference from it on single points at a charge of −1, each with its own elements. That is because VASP's PAW files here are lighter."}, "values": {"host_band_gap_in_HSE06_eV": 1.58, "transition_levels": [{"charges": "0/-1", "above_valence_band_eV": 0.38, "below_conduction_band_eV": 1.2}, {"charges": "-1/-2", "above_valence_band_eV": 0.96, "below_conduction_band_eV": 0.62}], "formation_energy_with_fermi_level_at_valence_band_top_eV": {"+1": 4.89, "0": 4.56, "-1": 4.93, "-2": 5.89, "-3": 7.48, "-4": 9.81}, "formation_energy_with_fermi_level_in_mid_gap_eV": 4.14, "growth_for_these_energies": {"favours_the_defect": "most", "chemical_potentials_from_elements_at_0_K_eV": {"Cd": -1.57, "W": -2.74}, "in_equilibrium_with": ["elemental S", "solid CdS from the Materials Project"]}, "unpaired_electrons": {"0": null, "-1": 1, "-2": null}, "capture_of_a_carrier": {"charge_before": -2, "captures": "hole", "zero_phonon_line_eV": 0.96, "relaxation_energy_eV": 0.04, "mean_phonon_energy_meV": null, "huang_rhys_factor": null, "classical_barrier_to_nonradiative_capture_eV": null, "emission_peak_if_radiative_eV": 0.92, "emission_width_at_300_K_eV": 0.11}}, "bader_charges": {"method": "Bader's partition of r²SCAN+rVV10's density in our DFT code, on VASP's structures and spins, in units of e. They are usually much smaller than formal charges.", "by_the_cell's_charge": {"0": {"guest": 0.89, "atom_that_it_replaces": 1.46, "nearest_neighbours": [{"element": "W", "count": 2, "mean_charge": 1.55, "in_the_perfect_crystal": 1.46}, {"element": "S", "count": 6, "mean_charge": -0.72, "in_the_perfect_crystal": -0.73}]}, "−1": {"guest": 0.91, "atom_that_it_replaces": 1.46, "nearest_neighbours": [{"element": "S", "count": 6, "mean_charge": -0.76, "in_the_perfect_crystal": -0.73}]}, "−2": {"guest": 0.92, "atom_that_it_replaces": 1.46, "nearest_neighbours": [{"element": "S", "count": 6, "mean_charge": -0.8, "in_the_perfect_crystal": -0.73}]}}}, "second_code": {"method": "Our DFT code repeated the stable states in r²SCAN+rVV10 as single points on VASP's structures and spins, with its own PAW files and its own energies of the elements. It then searched each for a lower electronic state, with the spin free and the atoms held. The structures, the band edges, any change in a larger supercell and any hydrogen-like estimate are taken from the first calculation, so those aren't checked.", "levels_above_valence_band": {"(0/−1)": {"VASP_eV": 0.38, "dft_eV": 0.36, "difference_as_percent_of_the_gap": -1.1}, "(−1/−2)": {"VASP_eV": 0.96, "dft_eV": 0.94, "difference_as_percent_of_the_gap": -0.9}}, "formation_energy_from_the_elements_in_mid_gap": {"VASP_eV": 5.4, "dft_eV": 5.32, "difference_as_percent": -1.5}, "search_by_charge": {"0": "It found no state more than 0.05 eV lower.", "−1": "It found no state more than 0.05 eV lower.", "−2": "It found no state more than 0.05 eV lower."}}, "g0w0": {"method": "Our DFT code ran G₀W₀ from r²SCAN, without spin–orbit coupling, on the host's own cell, with a k-mesh of 5×5×2, and on the defect's closed shells, with the supercell's 54 sites and one k-point. A closed shell's quasiparticle gives the level with the atoms held, and our own code corrects that for the cell's size, taking its charge as a point. It also adds the change that treating the layers as dielectric slabs makes to r²SCAN+rVV10's level in that cell. VASP's energy of the relaxation that follows is added where an electron leaves, and subtracted where one arrives. A level that takes several electrons at once is the mean of its steps. These levels weren't converged in the cell's size or checked against measurements, and a d or f level can depend strongly on the functional from which G₀W₀ starts.", "host's_gap_eV": 1.58, "levels": {"(0/−1)": {"r²SCAN+rVV10's_level_as_percent_of_HSE06's_gap": 24, "G₀W₀'s_level_above_its_valence_band_eV": 0.31, "as_percent_of_its_gap": 20, "steps": [{"from_charge": 0, "to_charge": -1, "G₀W₀'s_level_with_the_atoms_held_eV": 0.47, "r²SCAN+rVV10's_relaxation_energy_eV": 0.07, "change_in_a_larger_supercell_eV": -0.09}]}, "(−1/−2)": {"r²SCAN+rVV10's_level_as_percent_of_HSE06's_gap": 61, "doubt": "Our DFT code warned of this quasiparticle, or it mixes several of r²SCAN's orbitals.", "G₀W₀'s_level_above_its_valence_band_eV": 1.04, "as_percent_of_its_gap": 66, "steps": [{"from_charge": -2, "to_charge": -1, "G₀W₀'s_level_with_the_atoms_held_eV": 1.05, "r²SCAN+rVV10's_relaxation_energy_eV": 0.04, "change_in_a_larger_supercell_eV": -0.05}]}}}}, "HSE06": {"method": {"name": "HSE06 supercell at one k-point, with the atoms relaxed from where r²SCAN+rVV10 left them after a search in PBEsol, and corrected for its size, with r²SCAN+rVV10's changes of energy in a larger supercell of 114 atoms at four k-points", "program": "Our DFT code, after the semilocal runs in VASP 6.6.1, with our own scripts for the search, the relaxations and the size correction", "known_error": "As it's run here, against 18 measured levels of s and p elements on a site (13 in Si or Ge), this method was 0.08 eV off on average, or 9% of the gap (36% at worst), and mostly too high, where guessing mid-gap is 32% off. That passed our mark. The tests of the method as it's run here weren't blind: the calculation, and our rules for which values count, were refined after results on those cases had been seen, though nothing was fitted to them."}, "values": {"host_band_gap_eV": 1.59, "stable_charges": [0, -1, -2, -3], "transition_levels": [{"charges": "0/-1", "above_valence_band_eV": 0.24, "below_conduction_band_eV": 1.35}, {"charges": "-1/-2", "above_valence_band_eV": 0.86, "below_conduction_band_eV": 0.73}, {"charges": "-2/-3", "above_valence_band_eV": 1.48, "below_conduction_band_eV": 0.11}], "capture_of_a_carrier": {"charge_before": -2, "captures": "hole", "zero_phonon_line_eV": 0.86, "relaxation_energy_eV": 0.05, "mean_phonon_energy_meV": null, "huang_rhys_factor": null, "classical_barrier_to_nonradiative_capture_eV": null, "emission_peak_if_radiative_eV": 0.81, "emission_width_at_300_K_eV": 0.12}}}, "DD-RSH-CAM": {"method": {"name": "DD-RSH-CAM supercell at one k-point, with the atoms relaxed from where r²SCAN+rVV10 left them after a search in PBEsol, and corrected for its size, with r²SCAN+rVV10's changes of energy in a larger supercell of 114 atoms at four k-points", "program": "Our DFT code, after the semilocal runs in VASP 6.6.1, with our own scripts for the search, the relaxations and the size correction", "known_error": "As it's run here, against 16 measured levels of s and p elements on a site (13 in Si or Ge), this method was 0.10 eV off on average, or 10% of the gap (42% at worst), and mostly too high, where guessing mid-gap is 31% off. That passed our mark. It gave no value for 2 more. The tests of the method as it's run here weren't blind: the calculation, and our rules for which values count, were refined after results on those cases had been seen, though nothing was fitted to them."}, "values": {"host_band_gap_eV": 1.62, "stable_charges": [0, -1, -2, -3], "transition_levels": [{"charges": "0/-1", "above_valence_band_eV": 0.29, "below_conduction_band_eV": 1.33}, {"charges": "-1/-2", "above_valence_band_eV": 0.89, "below_conduction_band_eV": 0.73}, {"charges": "-2/-3", "above_valence_band_eV": 1.53, "below_conduction_band_eV": 0.09}], "capture_of_a_carrier": {"charge_before": -2, "captures": "hole", "zero_phonon_line_eV": 0.89, "relaxation_energy_eV": 0.05, "mean_phonon_energy_meV": null, "huang_rhys_factor": null, "classical_barrier_to_nonradiative_capture_eV": null, "emission_peak_if_radiative_eV": 0.85, "emission_width_at_300_K_eV": 0.12}}}}, "formation_energy_from_the_elements_in_mid_gap": {"about": "The guest comes from its element at 0 K, and any atom that it replaces returns to its own, so no compound limits their chemical potentials. The Fermi level is in the middle of HSE06's gap, and each method has its own lowest charge there. The elements have r²SCAN's structures and magnetic orders in each method, but for weak moments and moves worth under 0.05 eV, and any change that r²SCAN found in a larger supercell is added in each. Unless it's noted otherwise, the r²SCAN and rev-vdW-DF2 values are VASP's, shifted by our DFT code's difference from it on single points in r²SCAN. The HSE06 value comes from the same code and supercells as its levels, with no dispersion forces. The rev-vdW-DF2 value comes from single points in VASP on r²SCAN's structures and spins, at each charge within 0.5 eV of the lowest in r²SCAN. HSE06's and rev-vdW-DF2's formation energies haven't been checked against measurements. HSE06's value rests on elemental W, and a hybrid is poorly suited to a metal with partly filled d bands.", "r²SCAN+rVV10": {"program": "VASP, shifted towards our DFT code", "charge": -1, "energy_eV": 5.32}, "HSE06": {"program": "our DFT code", "charge": -1, "energy_eV": 5.7, "by_charge_with_fermi_level_at_valence_band_top_eV": {"0": 6.25, "−1": 6.5, "−2": 7.36, "−3": 8.84}}, "rev-vdW-DF2": {"program": "VASP, shifted towards our DFT code", "charge": -1, "energy_eV": 5.29}, "agreement": {"on_the_sign": "they agree", "spread_eV": 0.41, "spread_as_percent_of_the_mean_size": 8}}, "explaining_quantities": {"about": "These are for the first supercell, and the charges that came out stable, except those whose energy is only an estimate. Each functional relaxes from the last one's structure, and stops once it's predicted to gain under 8 meV more (16 in r²SCAN, after its first step), so distances may be a few hundredths of an Å off its own minimum, or still the last one's. One k-point can split bonds that should be equal, by as much as 6% for a soft centre in a narrow gap, and so a splitting of that size doesn't show a real distortion. A guest's move off its site may be false too. Orbitals are Kohn–Sham ones at the supercell's one k-point, which misses the band edges, and count from that functional's own valence-band top with no correction for the cell's charge, so they aren't transition levels. The nearest atoms needn't all be bonded.", "host_band_edges_on_r²SCAN+rVV10's_structure_with_the_mean_potentials_aligned": {"r²SCAN+rVV10": {"valence_band_top_eV": 0.0, "conduction_band_bottom_eV": 1.15}, "HSE06": {"valence_band_top_eV": -0.25, "conduction_band_bottom_eV": 1.33}}, "host_static_permittivity_in_r²SCAN_principal_values": [5.4, 13.3, 13.3], "r²SCAN+rVV10": {"moments_and_shares": "within VASP's atomic spheres", "nearest_atoms_of_the_replaced_atom_Å": {"S": [2.4, 2.4, 2.41, 2.41, 2.41, 2.41]}, "by_charge": {"0": {"is_settled": false, "no_atom_moved_in_this_functional": true, "nearest_atoms_Å": {"S": [2.58, 2.59, 2.59, 2.6, 2.6, 2.6], "W": [3.09, 3.11]}, "guest_off_its_site_Å": 0.14, "largest_move_of_a_host_atom_Å": 0.27, "the_cell's_moment_μB": 0, "highest_filled_orbital": {"eV": -0.3, "percent_on_the_guest": 2}, "lowest_empty_orbital": {"eV": 0.09, "percent_on_the_guest": 3}}, "-1": {"no_atom_moved_in_this_functional": true, "nearest_atoms_Å": {"S": [2.58, 2.58, 2.59, 2.59, 2.59, 2.59], "W": [3.16, 3.17]}, "guest_off_its_site_Å": 0.07, "largest_move_of_a_host_atom_Å": 0.23, "the_cell's_moment_μB": 1, "moment_on_the_guest_μB": 0.01, "highest_filled_orbital": {"eV": 0.23, "percent_on_the_guest": 3}, "lowest_empty_orbital": {"eV": 0.59, "percent_on_the_guest": 3}}, "-2": {"is_settled": false, "no_atom_moved_in_this_functional": true, "nearest_atoms_Å": {"S": [2.57, 2.57, 2.58, 2.59, 2.6, 2.6], "W": [3.19, 3.19]}, "guest_off_its_site_Å": 0.04, "largest_move_of_a_host_atom_Å": 0.2, "the_cell's_moment_μB": 0, "highest_filled_orbital": {"eV": 0.72, "percent_on_the_guest": 3}, "lowest_empty_orbital": {"eV": 1.1, "percent_on_the_guest": 2}}}}, "HSE06": {"moments_and_shares": "Hirshfeld's and Voronoi's, in our DFT code", "nearest_atoms_of_the_replaced_atom_Å": {"S": [2.39, 2.39, 2.4, 2.4, 2.4, 2.4]}, "by_charge": {"0": {"nearest_atoms_Å": {"S": [2.57, 2.58, 2.58, 2.58, 2.59, 2.59], "W": [3.12, 3.13]}, "guest_off_its_site_Å": 0.13, "largest_move_of_a_host_atom_Å": 0.26, "the_cell's_moment_μB": 0, "highest_filled_orbital": {"eV": -0.36, "percent_on_the_guest": 2}, "lowest_empty_orbital": {"eV": 0.42, "percent_on_the_guest": 4}}, "-1": {"nearest_atoms_Å": {"S": [2.57, 2.57, 2.57, 2.58, 2.58, 2.58], "W": [3.17, 3.17]}, "guest_off_its_site_Å": 0.07, "largest_move_of_a_host_atom_Å": 0.23, "the_cell's_moment_μB": 1, "moment_on_the_guest_μB": 0.04, "highest_filled_orbital": {"eV": 0.18, "percent_on_the_guest": 4}, "lowest_empty_orbital": {"eV": 1.0, "percent_on_the_guest": 4}}, "-2": {"nearest_atoms_Å": {"S": [2.56, 2.56, 2.57, 2.57, 2.59, 2.59], "W": [3.19, 3.19]}, "guest_off_its_site_Å": 0.04, "largest_move_of_a_host_atom_Å": 0.2, "the_cell's_moment_μB": 0, "highest_filled_orbital": {"eV": 0.74, "percent_on_the_guest": 4}, "lowest_empty_orbital": {"eV": 1.52, "percent_on_the_guest": 3}}, "-3": {"nearest_atoms_Å": {"S": [2.55, 2.56, 2.56, 2.57, 2.58, 2.58], "W": [3.19]}, "guest_off_its_site_Å": 0.05, "largest_move_of_a_host_atom_Å": 0.2, "the_cell's_moment_μB": 1, "moment_on_the_guest_μB": 0.03, "highest_filled_orbital": {"eV": 1.29, "percent_on_the_guest": 3}, "lowest_empty_orbital": {"eV": 1.8, "percent_on_the_guest": 1}}}}, "DD-RSH-CAM": {"moments_and_shares": "Hirshfeld's and Voronoi's, in our DFT code", "nearest_atoms_of_the_replaced_atom_Å": {"S": [2.39, 2.39, 2.4, 2.4, 2.4, 2.4]}, "by_charge": {"0": {"nearest_atoms_Å": {"S": [2.58, 2.58, 2.59, 2.59, 2.59, 2.59], "W": [3.12, 3.12]}, "guest_off_its_site_Å": 0.12, "largest_move_of_a_host_atom_Å": 0.26, "the_cell's_moment_μB": 0, "highest_filled_orbital": {"eV": -0.33, "percent_on_the_guest": 2}, "lowest_empty_orbital": {"eV": 0.48, "percent_on_the_guest": 4}}, "-1": {"nearest_atoms_Å": {"S": [2.58, 2.58, 2.58, 2.58, 2.59, 2.59], "W": [3.17, 3.17]}, "guest_off_its_site_Å": 0.07, "largest_move_of_a_host_atom_Å": 0.23, "the_cell's_moment_μB": 1, "moment_on_the_guest_μB": 0.04, "highest_filled_orbital": {"eV": 0.19, "percent_on_the_guest": 4}, "lowest_empty_orbital": {"eV": 1.04, "percent_on_the_guest": 4}}, "-2": {"no_atom_moved_in_this_functional": true, "nearest_atoms_Å": {"S": [2.56, 2.57, 2.57, 2.58, 2.59, 2.59], "W": [3.19, 3.19]}, "guest_off_its_site_Å": 0.04, "largest_move_of_a_host_atom_Å": 0.2, "the_cell's_moment_μB": 0, "highest_filled_orbital": {"eV": 0.73, "percent_on_the_guest": 4}, "lowest_empty_orbital": {"eV": 1.56, "percent_on_the_guest": 3}}, "-3": {"no_atom_moved_in_this_functional": true, "nearest_atoms_Å": {"S": [2.56, 2.56, 2.57, 2.57, 2.59, 2.59], "W": [3.19]}, "guest_off_its_site_Å": 0.05, "largest_move_of_a_host_atom_Å": 0.2, "the_cell's_moment_μB": 1, "moment_on_the_guest_μB": 0.03, "highest_filled_orbital": {"eV": 1.24, "percent_on_the_guest": 3}, "lowest_empty_orbital": {"eV": 1.83, "percent_on_the_guest": 2}}}}}, "structure": {"host": {"relaxed_in": "r²SCAN+rVV10", "relaxed_by": "our DFT code", "cell": {"a": 3.17, "c": 12.494}, "sites": [["W", "2c", "1/3", "2/3", 0.25], ["S", "4f", "1/3", "2/3", 0.6249]], "starting_structure": "a measured one from the Crystallography Open Database"}, "defect_in_r²SCAN+rVV10": {"supercell_vectors_Å": [[9.511, 0.0, 0.0], [4.756, 8.237, 0.0], [0.0, 0.0, 12.494]], "the_16_nearest_atoms_from_the_guest_by_charge_Å": {"0, not settled": [["S", -0.14, 2.0, -1.62], ["S", -1.77, -1.04, 1.58], ["S", 1.66, -1.14, -1.63], ["S", 1.66, -1.14, 1.63], ["S", -0.14, 2.01, 1.64], ["S", -1.78, -1.05, -1.58], ["W", 1.42, 2.75, 0.01], ["W", 3.1, -0.17, 0.01], ["W", -1.76, 2.79, 0.01], ["W", -3.32, -0.09, 0.0], ["W", 1.54, -2.94, 0.0], ["W", -1.72, -2.86, 0.0], ["S", 3.0, 1.72, -1.52], ["S", 3.0, 1.72, 1.54], ["S", -3.28, 1.75, -1.55], ["S", -3.28, 1.75, 1.56]], "-1": [["S", -0.07, 2.01, 1.62], ["S", -0.07, 2.01, -1.63], ["S", 1.7, -1.08, 1.62], ["S", -1.76, -1.03, 1.6], ["S", 1.7, -1.08, -1.63], ["S", -1.76, -1.03, -1.6], ["W", 1.51, 2.78, 0.0], ["W", 3.17, -0.09, 0.0], ["W", -1.66, 2.8, 0.0], ["W", -3.28, -0.06, 0.0], ["W", 1.6, -2.86, -0.01], ["W", -1.68, -2.83, 0.0], ["S", 3.09, 1.78, 1.53], ["S", 3.09, 1.78, -1.54], ["S", -3.21, 1.79, 1.54], ["S", -3.21, 1.79, -1.55]], "-2, not settled": [["S", -0.04, 2.0, 1.61], ["S", -0.04, 2.0, -1.62], ["S", 1.72, -1.06, 1.61], ["S", 1.72, -1.05, -1.62], ["S", -1.76, -1.04, 1.61], ["S", -1.75, -1.03, -1.62], ["W", 3.19, -0.04, -0.01], ["W", 1.57, 2.78, 0.0], ["W", -1.61, 2.81, -0.01], ["W", -3.25, -0.04, -0.01], ["W", 1.65, -2.82, -0.01], ["W", -1.66, -2.82, -0.01], ["S", 3.15, 1.81, 1.54], ["S", 3.15, 1.81, -1.55], ["S", -3.17, 1.8, 1.54], ["S", -3.17, 1.81, -1.55]]}}}, "notes": {"on all the methods": ["Charges from +2 to −4 were calculated, in a supercell of 54 atoms whose images lie 9.5 Å apart. There, at one mean-value k-point, away from Γ, VASP relaxed 49 defect structures with PBEsol, and then, with r²SCAN+rVV10, the best at each charge that the defect held. A relaxation stops, often at its first step in the second functional, once it is predicted to gain under 4 meV more in the first or 8 meV in the second (16 after its first step), and that gain is counted. One that runs out of steps may have up to 50 meV left. The size correction (after Kumagai and Oba) uses a static permittivity of 5.4 to 13.3 by axis. That correction takes the crystal as uniform, and served for the search's comparisons of sites, structures and spins in PBEsol and r²SCAN+rVV10, and for relaxation energies. For the formation energies and levels it was then replaced, in each functional and supercell, by a like correction for a Gaussian charge in a stack of dielectric slabs, one for each layer, with 0.8 Å of vacuum between them and the same overall permittivities. That includes a dipole across the nearest gap between layers, whose size was matched to the far atoms' potentials. None of the tests against measurements used the slabs. Of the structures in PBEsol, 20 began from random distortions, at charges of +1, 0, −1, −2 and −3. Where PBEsol left other forms near the best there, the lowest few were relaxed in r²SCAN+rVV10 too. That stage found no clearly lower state that is counted.", "This Cd has no valence electron left to give once the defect's charge is −2, so at 0 the further holes are on the host's atoms.", "Only the nearest neighbours are listed, so longer bonds may be left out.", "Every value leaves out spin–orbit coupling, which in r²SCAN+rVV10 narrows the host's gap by 0.05 eV (4%).", "The host was relaxed with its symmetry kept. On a coarser k-mesh that both codes took, VASP's gap with the supercell's PAW files differs from our DFT code's in HSE06 by +0.033 eV (+2.1%), and in DD-RSH-CAM by +0.042 eV (+2.6%). The conduction-band bottom is set by our DFT code's gap, so depths below it from VASP's cells would change by as much against VASP's own.", "DD-RSH-CAM's share of exact exchange comes from the electronic permittivity in r²SCAN, and wasn't made self-consistent. Fitted to the screening in the random-phase approximation on r²SCAN's bands, its inverse range is 1.40 Å⁻¹.", "The search can still miss a lower structure. In 91 settled defects of a random sample, twelve further random starting structures at each charge that they held lowered the least energy at some Fermi level by over 0.1 eV in 11, in r²SCAN's first supercell. The median of those falls was 0.4 eV (17% of the gap), and the largest 1.9 eV. Counting unstable charges too, 27 of 424 states fell by over 0.1 eV. This record's values include no such further random structures.", "To scale any error here, 0.1 eV is 6.3% of this crystal's gap in HSE06. The tests and other runs of ours that the methods' notes cite mostly used earlier builds of the programs."], "on r²SCAN+rVV10": ["Aligned by the mean electrostatic potential, HSE06's valence-band top lies 0.25 eV below r²SCAN+rVV10's, and its conduction-band bottom 0.19 eV above r²SCAN+rVV10's, whose gap is 1.15 eV with the supercell's settings. Unless it is said below, a deep level stays put while those edges move, so its depth changes by that edge's shift.", "With r²SCAN+rVV10, VASP also relaxed the states that are stable or nearly so in a larger supercell, of 114 atoms whose images lie 13.8 Å apart, and corrected them likewise. That changed their energies by −0.07 eV at 0, −0.16 eV at −1, −0.21 eV at −2 and −0.30 eV at −3. In that cell they and the perfect crystal were last relaxed with four k-points in place of one, which by itself changed their energies by up to 0.01 eV. The results include those changes, while the structures and the relaxation that follows a capture are the first cell's. Any other charge takes the change of the nearest one that was repeated. Counting from the valence-band top, the first cell alone gave (0/−1) at 0.47 eV; (−1/−2) at 1.01 eV. A still larger cell might move the formation energy by up to as much again, either way.", "Where one more hole or electron leaves the structure and the other spins much as they were, the number of such carriers that are taken to move with their band edge grows by at most one, and beyond the stable charges it doesn't fall. ", "No positive state was found to be stable in the gap (though the crossing (+1/0) lies only 0.33 eV inside the valence band).", "At a charge of −2, it has 6 S at 2.57 to 2.60 Å, where W had 6 S at 2.41 Å. At a charge of −1, with one unpaired electron and 71% of the atoms' spin on four W, it has 6 S at 2.59 Å, where W had 6 S at 2.41 Å. At a charge of 0, it has 6 S at 2.59 Å and 2 W at 3.10 Å, where W had 6 S at 2.41 Å and 2 W at 3.17 Å.", "At a charge of −2 the defect can capture a hole from the valence-band top, which frees 0.96 eV. The atoms then move, by 1.1 amu^½ Å in mass-weighted distance, and give 0.04 eV to phonons, so the emission peaks at 0.92 eV. They relax too little within the cell for the phonons' energy to be told from noise, but by a classical estimate the band is 0.11 eV wide at half its height at 300 K. As it came, that energy is 29 meV, for a Huang–Rhys factor of 1.5, which is only for information. The two states' parabolas cross 4.9 eV up, which is the classical barrier to capture without light. Any error in HSE06's gap passes into these energies. With so little relaxation the barrier can't be told from noise either. In our tests of an earlier version of this method in GaN, emission peaks were 0.15 to 0.9 eV too low, or 4 to 26% of its gap. This capture's relaxation rests on one k-point in the first supercell, and has no usable check on more. ", "Each layer's mean position in its plane was held, since in a supercell one defect can make whole layers slide, as it couldn't in a large crystal. The spin isn't settled, since in the first supercell, with two unpaired electrons the charge of 0 lies only about 0.06 eV higher than with none; and with two unpaired electrons the charge of −2 lies only about 0.07 eV higher than with none.", "At a charge of +1 and −4, where it isn't stable, the last carriers may be the band's own, which only so small a cell holds near the defect. The size correction reaches 2.2 eV in the first supercell, so the energy at a charge of −4 is less sure.", "The chemical potentials rest on energies at 0 K in r²SCAN+rVV10, by our DFT code, of the elements, the host and any competing phases, each relaxed within its symmetry and searched for lower magnetic states in small cells. Those phases were picked from lists of known and predicted crystals by earlier calculations and learned potentials' estimates, so one may have been missed. Unmeasured cells that seem to be only the host with a little of the guest weren't counted."], "on HSE06": ["Our DFT code then relaxed the perfect cell and nine of the defect's structures in HSE06, on the same lattice but without dispersion forces. The perfect cell's atoms moved by up to 0.01 Å, which gained 0.04 eV, and the defect's structures were given the same moves beforehand. The valence-band top and the gap of 1.59 eV are HSE06's by our DFT code for the crystal's own cell, whose atoms were relaxed likewise, but on a k-mesh and with its symmetry kept. That widened the gap by 0.01 eV.", "At each structure's end our DFT code searched for a lower electronic state, with the net spin free. The atoms were held in that search, so it can miss a state that is lower only once they have moved. For the states that count it found none more than 0.03 eV lower.", "With r²SCAN+rVV10, VASP also relaxed the states that are stable or nearly so in a larger supercell, of 114 atoms whose images lie 13.8 Å apart, and corrected them likewise. That changed their energies by −0.07 eV at 0, −0.16 eV at −1, −0.21 eV at −2 and −0.30 eV at −3. In that cell they and the perfect crystal were last relaxed with four k-points in place of one, which by itself changed their energies by up to 0.01 eV. HSE06 wasn't run in that cell, and its energies at those charges are given the same changes. Any other charge takes the change of the nearest one that was repeated.", "As the Fermi level rises through the gap, the defect's charge goes from 0 to −1, then −2, then −3. (0/−1) lies 0.24 eV above the valence-band top and 1.35 eV below the conduction-band bottom. (−1/−2) lies 0.86 eV above the valence-band top and 0.73 eV below the conduction-band bottom. (−2/−3) lies 1.48 eV above the valence-band top and 0.11 eV below the conduction-band bottom. No positive state was found to be stable in the gap (though the crossing (+1/0) lies only 0.22 eV inside the valence band).", "Counting from the valence-band top, the study from r²SCAN+rVV10's energies, in HSE06's gap of 1.58 eV on r²SCAN's structure, has (0/−1) at 0.38 eV; (−1/−2) at 0.96 eV.", "At a charge of −2, it has 6 S at 2.56 to 2.59 Å, where W had 6 S at 2.40 Å. At a charge of −1, with one unpaired electron and 70% of the atoms' spin on five W, it has 6 S at 2.58 Å, where W had 6 S at 2.40 Å. At a charge of −3, with one unpaired electron and 55% of the atoms' spin on four W, it has 6 S at 2.55 to 2.58 Å, where W had 6 S at 2.40 Å. At a charge of 0, it has 6 S at 2.58 Å and 2 W at 3.12 Å, where W had 6 S at 2.40 Å and 2 W at 3.17 Å.", "The defect's own relaxation in HSE06 gained 0.01 eV at +1, 0.01 eV at 0, 0.01 eV at −1, 0.01 eV at −2, 0.00 eV at −3 and 0.01 eV at −4.", "At a charge of −2 the defect can capture a hole from the valence-band top, which frees 0.86 eV. The atoms then move, by 1.2 amu^½ Å in mass-weighted distance, and give 0.05 eV to phonons, so the emission peaks at 0.81 eV. They relax too little within the cell for the phonons' energy to be told from noise, but by a classical estimate the band is 0.12 eV wide at half its height at 300 K. As it came, that energy is 29 meV, for a Huang–Rhys factor of 1.7, which is only for information. The two states' parabolas cross 3.4 eV up, which is the classical barrier to capture without light. Any error in HSE06's gap passes into these energies. With so little relaxation the barrier can't be told from noise either. This hybrid's light, as it's calculated here, wasn't checked against measurement. This capture's relaxation rests on one k-point in the first supercell, and has no usable check on more. ", "Each layer's mean position in its plane was held, since in a supercell one defect can make whole layers slide, as it couldn't in a large crystal. That near the conduction-band bottom, and at so high a charge, (−2/−3) may not lie in the gap at all, given the error of the correction for the cell's size."], "on DD-RSH-CAM": ["Our DFT code then relaxed the perfect cell and nine of the defect's structures in DD-RSH-CAM, on the same lattice but without dispersion forces. The perfect cell's atoms moved by up to 0.01 Å, which gained 0.03 eV, and the defect's structures were given the same moves beforehand. The valence-band top and the gap of 1.62 eV are DD-RSH-CAM's by our DFT code for the crystal's own cell, whose atoms were relaxed likewise, but on a k-mesh and with its symmetry kept. That widened the gap by 0.01 eV. DD-RSH-CAM's share of exact exchange falls from 100% at short range to 9% at long range, which is the inverse of the crystal's electronic permittivity, and is half way between at 0.3 Å. Where a band edge is made of d levels whose shell isn't full, DD-RSH-CAM's gap can be far too wide: by 1 to 3 eV in the monoxides from MnO to NiO (Liu et al., 2020, J. Phys.: Condens. Matter 32, 015502). In our tests it is 0.7 eV too wide in TiO₂, whose shell is empty, and in LiCoO₂, whose cobalt has no moment, it is 6.5 eV where HSE06 gives 4.2.", "At each structure's end our DFT code searched for a lower electronic state, with the net spin free. The atoms were held in that search, so it can miss a state that is lower only once they have moved. For the states that count it found none more than 0.03 eV lower.", "With r²SCAN+rVV10, VASP also relaxed the states that are stable or nearly so in a larger supercell, of 114 atoms whose images lie 13.8 Å apart, and corrected them likewise. That changed their energies by −0.07 eV at 0, −0.16 eV at −1, −0.21 eV at −2 and −0.30 eV at −3. In that cell they and the perfect crystal were last relaxed with four k-points in place of one, which by itself changed their energies by up to 0.01 eV. DD-RSH-CAM wasn't run in that cell, and its energies at those charges are given the same changes. Any other charge takes the change of the nearest one that was repeated.", "As the Fermi level rises through the gap, the defect's charge goes from 0 to −1, then −2, then −3. (0/−1) lies 0.29 eV above the valence-band top and 1.33 eV below the conduction-band bottom. (−1/−2) lies 0.89 eV above the valence-band top and 0.73 eV below the conduction-band bottom. (−2/−3) lies 1.53 eV above the valence-band top and 0.09 eV below the conduction-band bottom. No positive state was found to be stable in the gap (though the crossing (+1/0) lies only 0.17 eV inside the valence band).", "Counting from the valence-band top, the study from r²SCAN+rVV10's energies, in HSE06's gap of 1.6 eV, has (0/−1) at 0.38 eV; (−1/−2) at 0.96 eV. That puts (0/−1) 1.20 eV and (−1/−2) 0.62 eV below HSE06's conduction-band bottom.", "At a charge of −2, it has 6 S at 2.56 to 2.59 Å, where W had 6 S at 2.40 Å. At a charge of −1, with one unpaired electron and 65% of the atoms' spin on four W, it has 6 S at 2.58 Å, where W had 6 S at 2.40 Å. At a charge of −3, with one unpaired electron and 53% of the atoms' spin on four W, it has 6 S at 2.56 to 2.59 Å, where W had 6 S at 2.40 Å. At a charge of 0, it has 6 S at 2.59 Å and 2 W at 3.12 Å, where W had 6 S at 2.40 Å and 2 W at 3.17 Å.", "The defect's own relaxation in DD-RSH-CAM gained 0.01 eV at +1, 0.01 eV at 0, 0.00 eV at −1, 0.00 eV at −2, 0.00 eV at −3 and 0.00 eV at −4.", "At a charge of −2 the defect can capture a hole from the valence-band top, which frees 0.89 eV. The atoms then move, by 1.2 amu^½ Å in mass-weighted distance, and give 0.05 eV to phonons, so the emission peaks at 0.85 eV. They relax too little within the cell for the phonons' energy to be told from noise, but by a classical estimate the band is 0.12 eV wide at half its height at 300 K. As it came, that energy is 30 meV, for a Huang–Rhys factor of 1.6, which is only for information. The two states' parabolas cross 3.7 eV up, which is the classical barrier to capture without light. Any error in DD-RSH-CAM's gap passes into these energies. With so little relaxation the barrier can't be told from noise either. This hybrid's light, as it's calculated here, wasn't checked against measurement. This capture's relaxation rests on one k-point in the first supercell, and has no usable check on more. ", "Each layer's mean position in its plane was held, since in a supercell one defect can make whole layers slide, as it couldn't in a large crystal. That near the conduction-band bottom, and at so high a charge, (−2/−3) may not lie in the gap at all, given the error of the correction for the cell's size."]}, "run_times": ["HSE06 single point, with a search for lower states, in our DFT code (54 atoms): 169 s on 8 vCPUs (AMD EPYC).", "HSE06 relaxation, with a search for lower states, in our DFT code (54 atoms): 97 s on 8 vCPUs (AMD EPYC).", "HSE06 band edges of the host in our DFT code (6 atoms): 5 s on 16 vCPUs (AMD EPYC).", "HSE06 relaxation of the host's own cell in our DFT code (6 atoms): 15 s on 8 vCPUs (AMD EPYC).", "HSE06 band edges of the host in our DFT code (6 atoms): 19 s on 8 vCPUs (AMD EPYC).", "HSE06 relaxation, with a search for lower states, in our DFT code, 9 runs (54 atoms): 19 to 48 s each on one H200.", "DD-RSH-CAM single point, with a search for lower states, in our DFT code (54 atoms): 373 s on 8 vCPUs (AMD EPYC).", "DD-RSH-CAM relaxation, with a search for lower states, in our DFT code (54 atoms): 121 s on 8 vCPUs (AMD EPYC).", "DD-RSH-CAM band edges of the host in our DFT code (6 atoms): 8 s on 16 vCPUs (AMD EPYC).", "DD-RSH-CAM relaxation of the host's own cell in our DFT code (6 atoms): 13 s on 8 vCPUs (AMD EPYC).", "DD-RSH-CAM band edges of the host in our DFT code (6 atoms): 12 s on 8 vCPUs (AMD EPYC).", "DD-RSH-CAM relaxation, with a search for lower states, in our DFT code, 9 runs (54 atoms): 25 to 53 s each on one H200.", "HSE06 single point, with a search for lower states, in our DFT code (54 atoms): 17 s on one H200.", "DD-RSH-CAM single point, with a search for lower states, in our DFT code (54 atoms): 36 s on one H200.", "HSE06 single point of a reference in our DFT code, 2 runs (1 to 2 atoms): 14 to 24 s each on 8 vCPUs (AMD EPYC).", "r²SCAN+rVV10 single point, with a search for lower states, in our DFT code, 4 runs (54 atoms): 77 to 228 s each on 8 vCPUs (Intel Xeon).", "r²SCAN+rVV10 single point of a reference in our DFT code, 2 runs (1 to 2 atoms): 4 to 9 s each on 8 vCPUs (AMD EPYC, Intel Xeon).", "G₀W₀ of the host in our DFT code (6 atoms): 12 s on 16 vCPUs (Intel Xeon).", "G₀W₀ of a doped supercell in our DFT code, 2 runs (54 atoms): 157 to 166 s each on 16 vCPUs (Intel Xeon)."]}